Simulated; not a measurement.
{"formula": "Rh3Se4", "space_group": "P-1", "property": "Bader charges", "method": {"name": "r²SCAN, with Bader's analysis of the density", "program": "our DFT code", "known_error": "In our tests on over 100 crystals, our DFT code's and VASP's mean charges of an element differed by 0.01 e in the median, and by about 0.3 e at most, in perchlorates, where our DFT code's match a calculation with all the electrons."}, "notes": ["Sites are numbered by element in the order of the structure's list, and are given only where an element's atoms differ by 0.05 e or more.", "A Bader charge is not an oxidation state: in a salt it's usually smaller, and in an alloy it also counts how the atoms share the space.", "Our own script averages the atoms' charges, and gives any maximum of the density on a bond between two like atoms of a non-metal or metalloid to those atoms.", "Electrons between the atoms, as in an electride, count as an atom's unless the density has a maximum there."], "structure": {"cell": {"a": 3.807, "b": 6.212, "c": 6.164, "alpha": 66.26, "beta": 87.76, "gamma": 76.64}, "sites": [["Rh", "1a", 0, 0, 0], ["Rh", "2i", 0.3633, 0.4449, 0.32], ["Se", "2i", 0.0762, 0.7775, 0.4443], ["Se", "2i", 0.3987, 0.2584, 0.028]], "relaxed_in": "r²SCAN", "starting_structure": "a calculated one from the Alexandria database"}, "values": {"mean_charges_e": {"Rh": 0.26, "Se": -0.19}, "charges_of_unlike_sites_e": {"Se1": -0.13, "Se2": -0.26}, "mean_basin_volumes_Å3": {"Rh": 16.0, "Se": 20.4}}, "ground_state": {"method": "r²SCAN", "program": "our DFT code", "energy_above_hull_meV_per_atom": 47, "magnetic_order": "none"}, "notes_on_the_results": {"notes": ["The remaining notes are on the crystal's structure and ground state.", "The crystal lies 47 meV per atom above another structure of this formula, one built by analogy with a form of Rh₃S₄, in space group C2/m."]}, "run_times": {"this_property": ["Our DFT code, r²SCAN single point with Bader charges (7 atoms, 728 k-points): 17 s on 16 vCPUs (AMD EPYC)."]}}